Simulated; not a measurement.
{"formula": "Y4N2Te2S", "space_group": "C2/m", "property": "Seebeck coefficient against doping and temperature", "of": {"carriers": "holes"}, "method": {"name": "Boltzmann equation at a constant relaxation time, on r²SCAN's bands with spin–orbit coupling", "program": "The DFT code and BoltzTraP2 26.3.1", "known_error": "In our only tests with gaps over 1 eV in r²SCAN, on three oxides and TiCoSb, whose gaps reach 2.2 eV, it fell short of all 14 measured coefficients, typically by a third."}, "notes": ["BoltzTraP2 interpolated the bands from 441 k-points that symmetry leaves distinct, and misses further points near the edges by about 1 meV.", "Each mass is that of one parabolic band with as many holes and the same conductivity or Seebeck coefficient. Those are of the holes alone, and count the undoped crystal's own among them.", "While one sign of carrier conducts, the coefficient depends on how the relaxation time changes with energy, and not on its length. The second set of values has scattering in proportion to the density of states, which in doped crystals missed measurements by more, nearly always falling short, and sometimes had the wrong sign.", "The highest power factor is sought among the dopings of 10¹⁷ to 10²¹ per cm³ that give the coefficient the carriers' own sign, and leave the Fermi level within 0.5 eV of the gap.", "Doping only moves the Fermi level in the static crystal's bands, which is crude at 10²¹ per cm³. Phonon drag and polarons are left out, and whether the crystal can be so doped or so heated isn't calculated."], "caution": "Some of these results are doubtful; see the notes after them.", "values": {"net_doping_per_cm3": [1e+18, 1e+19, 1e+20, 1e+21], "seebeck_coefficient_microvolt_per_K": {"300 K": [478, 285, 116, 40], "600 K": [574, 377, 190, 78], "900 K": [610, 445, 255, 114]}, "seebeck_coefficient_with_scattering_by_density_of_states_microvolt_per_K": {"300 K": [398, 209, 76, -44], "600 K": [505, 309, 128, -21], "900 K": [547, 368, 176, 14]}, "seebeck_coefficient_by_axis_microvolt_per_K": {"best conducting": {"300 K": [482, 288, 117, 18], "600 K": [570, 372, 182, 47], "900 K": [590, 428, 236, 82]}, "second": {"300 K": [471, 279, 110, 121], "600 K": [563, 366, 178, 186], "900 K": [600, 426, 236, 212]}, "third": {"300 K": [443, 252, 126, 33], "600 K": [711, 519, 361, 49], "900 K": [792, 614, 416, 77]}}, "conductivity_over_relaxation_time_1e18_per_ohm_m_s": {"300 K": [0.061, 0.6, 5.4, 26], "600 K": [0.048, 0.48, 4.4, 24], "900 K": [0.038, 0.36, 3.3, 21]}, "conductivity_over_relaxation_time_by_axis_1e18_per_ohm_m_s": {"best conducting": {"300 K": [0.14, 1.4, 13, 51], "600 K": [0.11, 1.1, 10, 46], "900 K": [0.083, 0.79, 7.3, 40]}, "second": {"300 K": [0.036, 0.35, 3.0, 15], "600 K": [0.027, 0.26, 2.3, 16], "900 K": [0.019, 0.18, 1.7, 16]}, "third": {"300 K": [0.0059, 0.055, 0.36, 11], "600 K": [0.006, 0.06, 0.64, 10], "900 K": [0.01, 0.099, 1.1, 8.5]}}, "undoped_seebeck_coefficient_microvolt_per_K": {"600 K": 205, "900 K": 75}, "undoped_seebeck_coefficient_with_scattering_by_density_of_states_microvolt_per_K": {"600 K": 543, "900 K": 245}, "undoped_seebeck_coefficient_by_axis_microvolt_per_K": {"best conducting": {"600 K": 188, "900 K": 14}, "second": {"600 K": 317, "900 K": 199}, "third": {"600 K": 75, "900 K": 483}}, "undoped_conductivity_over_relaxation_time_1e18_per_ohm_m_s": {"600 K": 0.00017, "900 K": 0.01}, "undoped_conductivity_over_relaxation_time_by_axis_1e18_per_ohm_m_s": {"best conducting": {"600 K": 0.00039, "900 K": 0.024}, "second": {"600 K": 8.6e-05, "900 K": 0.0046}, "third": {"600 K": 2.4e-05, "900 K": 0.0022}}, "undoped_carriers_of_each_sign_per_cm3": {"600 K": 2100000000000000.0, "900 K": 1.6e+17}, "fermi_level_below_the_valence_band_top_eV": {"300 K": [-0.07, -0.01, 0.08, 0.28], "600 K": [-0.22, -0.1, 0.04, 0.25], "900 K": [-0.39, -0.21, -0.03, 0.21]}, "conductivity_mass_in_electron_masses": {"300 K": [0.46, 0.47, 0.53, 1.1], "600 K": [0.59, 0.59, 0.65, 1.2], "900 K": [0.78, 0.79, 0.84, 1.3]}, "seebeck_mass_in_electron_masses": {"300 K": [0.89, 0.91, 0.93, 1.3], "600 K": [0.94, 0.94, 0.95, 1.3], "900 K": [1.1, 1.1, 1.1, 1.4]}, "highest_power_factor_over_relaxation_time_1e10_W_per_m_K2_s": {"300 K": 7.7, "600 K": 16, "900 K": 28}, "doping_at_that_power_factor_per_cm3": {"300 K": 6e+19, "600 K": 1e+20, "900 K": 7e+20}, "seebeck_coefficient_at_that_power_factor_microvolt_per_K": {"300 K": 150, "600 K": 162, "900 K": 132}, "gap_of_these_bands_eV": 1.12}, "structure": {"cell": {"a": 13.88, "b": 4.023, "c": 10.491, "beta": 131.75}, "sites": [["Y", "4i", 0.2406, 0, 0.3623], ["Y", "4i", 0.4493, 0, 0.1405], ["N", "4i", 0.3482, 0, 0.6412], ["Te", "4i", 0.1548, 0, 0.7596], ["S", "2a", 0, 0, 0]], "relaxed_in": "r²SCAN", "starting_structure": "a calculated one, made by putting other elements into a structure from the Materials Project or the Crystallography Open Database and relaxing it with the learned potential PET-OMat"}, "ground_state": {"method": "r²SCAN", "program": "dft", "energy_above_hull_meV_per_atom": 2, "magnetic_order": "none"}, "notes_on_the_results": {"notes": ["The undoped crystal's own electrons and holes change the coefficient by 10 μV/K or more up to 10¹⁸ per cm³ at 900 K, and the second set's often at heavier doping and lower temperature too. Those values hang on the gap, and on giving electrons and holes the same relaxation time. r²SCAN usually makes a gap too narrow. HSE06 gives these bands a gap of 1.51 eV.", "The bands have a gap of 1.12 eV, against a gap of 1.17 eV without spin–orbit coupling.", "Within 0.3 eV of their top, the valence bands have maxima at the zone-boundary point k = (0, 0, 0.5) (one valley). Here k is in the reciprocal axes of the conventional cell. Valleys with a barrier of under 15 meV between them count as one.", "The undoped values hang on the gap, and the coefficient above all on the assumption that electrons and holes have the same relaxation time. At 600 K they hold only for a perfect crystal, since a real one's defects can outnumber so few carriers. At 600 K the coefficient can be tens of μV/K off, since the sums count no state over 18 kT from the Fermi level. At 300 K the gap is too wide for the sums to give them.", "The values without an axis are for grains of all orientations side by side. In so low a symmetry the axes are the conductivity's principal ones, which are found anew at each doping and temperature. It can conduct under 5% as well along the third as it does at best, so the coefficient there is of little use, and a few carriers of the other sign can set it.", "The remaining notes are on the crystal's structure and ground state.", "Without spin–orbit coupling, a narrow gap in r²SCAN of a compound of Sb, Te, Hg or Tl can be too wide as well as too narrow."]}, "run_times": {"this_property": ["r²SCAN+SOC single point with band energies, 3 runs (9 atoms, 48 k-points): from 16 s (bands at 55 k-points) to 29 s (bands at 178 k-points) on 16 vCPUs (AMD EPYC), summing to 72 s.", "BoltzTraP2, band interpolation and Boltzmann transport (9 atoms, 5 bands, 441 irreducible k-points): 4 s on 4 vCPUs (Intel Xeon).", "BoltzTraP2, band interpolation and search for valleys (9 atoms, 5 bands, 441 irreducible k-points): 4 s on 4 vCPUs (Intel Xeon).", "Together these used 20 vCPU-minutes."]}}